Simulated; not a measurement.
{"formula": "ZrFeRhSi2", "space_group": "I-4m2", "property": "magnetocrystalline anisotropy and orbital moments", "method": {"name": "r²SCAN with spin–orbit coupling, in the projected form, by second variation, summed by tetrahedra", "program": "dft", "known_error": "On 20 ferromagnetic metals in our tests, given their measured structures and orders, it had the measured easy direction for 16 and the anisotropy constant within a factor of two for 10, but another order can reverse its sign. r²SCAN has no unique form for spins that can tilt. On 60 random magnets with small cells, in the DFT code but with smearing, older PAW data and coarser k-meshes, the spin–orbit part in its multicollinear form, which we trust less, differed from the projected form's by a median of 21%, and had the other sign for 6. In the projected form, second variation came within 10% of self-consistent runs for 56 of the 58 of those that had both."}, "notes": ["In the calculated order, spins are opposed in half of the Fe–Fe pairs at 3.87 Å and in all at 5.47 Å. The real crystal's pattern can be another.", "The anisotropy is for 0 K, and includes the dipolar energy. We haven't tested the orbital moments against measurements.", "The remaining notes are on the crystal's structure and ground state.", "r²SCAN puts the magnetic metals Cr, Fe and Co too low in energy beside many of their compounds, so one that has been made can seem unstable, most of all where that element is among its competing phases.", "r²SCAN can give a metal moments that are too large, or that the real one lacks, and can choose the wrong order."], "caution": "The crystal's structure or ground state is in some doubt; see the notes after the results.", "structure": {"cell": {"a": 3.868, "c": 9.845}, "sites": [["Zr", "2a", 0, 0, 0], ["Fe", "2c", 0, 0.5, 0.25], ["Rh", "2d", 0, 0.5, 0.75], ["Si", "4e", 0, 0, 0.3816]], "relaxed_in": "r²SCAN", "starting_structure": "a calculated one from the Open Quantum Materials Database"}, "values": {"anisotropy_constant_MJ_per_m3": 0.54, "anisotropy_energy_meV_per_magnetic_atom": 0.25, "easy_axis": "b", "hard_axis": "[−0.20 0 1]", "direction_is_clear_of_the_k_point_error": true, "orbital_moments_μB": {"spins along b": {"Zr": -0.001, "Fe": 0.061}, "spins along [1 0 0.03]": {"Zr": -0.006, "Fe": 0.061}}}, "ground_state": {"method": "r²SCAN", "program": "dft", "energy_above_hull_meV_per_atom": 49, "magnetic_order": "antiferromagnetic"}, "notes_on_the_results": {"notes": ["Spin–orbit coupling is added to the collinear state by second variation. In r²SCAN the spin moments within atomic spheres are Zr ±0.05; Fe ±1.92; Si ±0.03 and 0.00 μB.", "The easiest direction is b. Spins along [1 0 0.03] cost 0.249 meV per magnetic atom more, and along [−0.20 0 1], the hardest, 0.494. The barrier between the first two is K = 0.54 MJ/m³, to within about 0.03 from the k-points and how they are summed. The order has less symmetry than the crystal, and this is for the domain whose spins are reversed by the shortest step along a and kept by that along b.", "In meV per magnetic atom, the energy along [1 0 0.03] less that along b is made of +0.237 from spin–orbit coupling in second variation with smearing, −0.004 from removing the smearing and +0.016 from the dipolar fields between the atoms (without a sample's shape). Half the change in each element's spin–orbit energy is Zr −0.010, Fe +0.047, Rh +0.201, Si +0.000. That splits what two elements cause together equally between them, and would add up to the first part if second order were exact.", "Orbital moments are means over a site's atoms, projected on orthogonalised (Löwdin) atomic orbitals, in second variation, and positive where parallel to the atom's spin.", "The dipolar part is summed over the spin density of the run without spin–orbit coupling. It leaves out each atom's field on itself, taking an atom to be all the points that lie nearest to it.", "In its projected form, r²SCAN sees the spin density only along the direction that is being tested, so a tilt of the spins away from that direction has no exchange field.", "The finest k-mesh has 2,304 points. The directions' energies are summed on it by tetrahedra, which have no smearing but converge more slowly with the k-mesh. The density, the spin and orbital moments and the elements' shares have a Gaussian smearing of 0.1 eV. The PAW data and the cutoff, of 561 eV, are the defaults of the DFT code.", "The remaining notes are on the crystal's structure and ground state.", "In its magnetic order, a distortion strains the crystal by up to 1.2% and shifts atoms by up to 0.06 Å, which is averaged out in the structure that is given."]}, "run_times": {"this_property": ["r²SCAN single point (10 atoms, 288 k-points, spin-polarised): 2.3 min on 4 vCPUs (Intel Xeon).", "NumPy and SciPy, dipolar sum over the spin density: 12 s on 4 vCPUs (Intel Xeon).", "r²SCAN single point with force-theorem magnetic anisotropy, continued from the converged state (10 atoms, 288 k-points, 2,304-point k-mesh for the non-self-consistent bands, spin-polarised): 22 min on 4 vCPUs (Intel Xeon).", "Together these used 97 vCPU-minutes."]}}